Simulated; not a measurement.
{"formula": "Ce3Al", "space_group": "P6_3/mmc", "property": "relaxed structure and ground state", "method": {"name": "LAK", "program": "VASP 6.6.1", "in_general": "The crystal is relaxed with density functional theory in VASP, a plane-wave PAW code, using LAK, a meta-GGA functional, with spin. DFT starts from a learned potential's guess (PET-MAD or PET-OMat) where that lies near the starting structure, and from the starting structure too where the guess goes far. A few collinear magnetic orders are tried wherever a moment survives, and the relaxation keeps the starting symmetry unless such an order lowers it. All this is at 0 K, for perfectly ordered crystals, without zero-point energy, spin–orbit coupling, a Hubbard U or long-range dispersion forces. VASP gives the energies, forces and stresses, and our own optimiser moves the atoms and the cell, with the stress corrected for the finite cutoff."}, "notes": ["Ce's 4f electrons are in the valence. Functionals often place such levels poorly, and we haven't tested LAK on them."], "values": {"volume_Å3_per_atom": 30.33, "density_g_per_cm3": 6.12, "formation_energy_eV_per_atom": -0.24, "band_gap_eV": 0.0, "magnetic_order": "antiferromagnetic", "net_spin_moment_μB_per_formula_unit": 0.0, "largest_atomic_spin_moment_μB": 1.19}, "structure": {"cell": {"a": 7.089, "c": 5.575}, "sites": [["Ce", "6h", 0.8203, 0.6406, 0.25], ["Al", "2c", "1/3", "2/3", 0.25]], "relaxed_in": "LAK", "starting_structure": "a measured one from the Crystallography Open Database", "before_relaxation": {"space_group": "P6_3/mmc", "cell": {"a": 7.043, "c": 5.451}, "sites": [["Ce", "6h", 0.8238, 0.6476, 0.25], ["Al", "2c", "1/3", "2/3", 0.25]]}}, "measured": ["Measured at an unlisted temperature: a = 7.043 Å and c = 5.451 Å (Havinga, Journal of the Less-Common Metals 41, 241, 1975; COD 1540060). The relaxed volume is 3.6% larger. In the measured cell, the relaxed fractional coordinates put every atom within 0.05 Å of its measured place."], "notes_on_the_results": {"notes": ["Relaxed Ce₃Al: space group P6_3/mmc, 8 atoms in the primitive cell, 30.33 Å³ per atom, 6.12 g/cm³", "Neighbours: Ce has 8 Ce (2 at 3.27, 4 at 3.56 and 2 at 3.82 Å) and 4 Al (2 at 3.37 and 2 at 3.55 Å) [anticuboctahedron]. Al has 12 Ce (6 at 3.37 and 6 at 3.55 Å) [anticuboctahedron].", "DFT ends in this structure both from the starting structure and from a learned potential's guess.", "Formation energy: −0.240 eV per atom, from fcc Ce (space group Fm-3m, antiferromagnetic in LAK) and fcc Al (space group Fm-3m).", "Magnetism: antiferromagnetic, with no net moment. Spins are parallel out to 3.27 Å, and opposed in half of the Ce–Ce pairs at 3.56 Å and in none at 3.82 Å. The spins form (001) layers 2.8 Å apart, two up and two down. The moments within atomic spheres, whose radii are about 0.4 of each atom's shortest bond and so grow with it, are Ce ±1.19, Al ±0.04 μB.", "This is the lowest state found from 14 collinear starts. On the structure relaxed from parallel spins, rougher runs with fewer k-points give the states these energies in meV per Ce, by the share of Ce–Ce pairs that are opposed: this order (none at 3.27 Å, half at 3.56 Å and half at 4.83 Å), −65; 1/3 at 3.27 Å, 1/3 at 3.56 Å and 1/3 at 4.83 Å, −22; 2/3 at 3.27 Å, 1/3 at 3.56 Å and all at 4.83 Å, −22; 2/3 at 3.27 Å, 1/3 at 3.56 Å and 2/3 at 4.83 Å, −21; parallel, 0. With the full k-points, this state lies 34 meV per Ce below parallel spins. Relaxing this state failed or led to another, so its structure is not its own minimum. The list leaves out further states, from −11.7 up.", "Band gap (LAK): none, so it is a metal. The density of states at the Fermi level, averaged over about 0.1 eV, is 1.32 per eV per atom."]}, "run_times": {"this_calculation": ["VASP, LAK single point, 11 runs (8 atoms, light settings): from 4.9 min (150 k-points) to 89 min (36 k-points, spin-polarised) on 4 vCPUs (AMD EPYC), summing to 6.5 h.", "VASP, LAK single point, 11 runs (spin-polarised): from 15 min (16 atoms, 75 k-points, light settings) to 2.4 h (16 atoms, 144 k-points) on 16 vCPUs, summing to 9.7 h.", "The learned potential PET-OMat, finite-difference Hessian to precondition DFT's relaxation, 5 runs: from 9 s (8 atoms) to 13 s (16 atoms) on 4 vCPUs (AMD EPYC), summing to 56 s.", "VASP, LAK relaxation, 5 runs (spin-polarised): from 23 min (8 atoms, 150 k-points, 4 steps) to 3.2 h (16 atoms, 75 k-points, 6 steps) on 16 vCPUs, summing to 7.0 h.", "VASP, LAK relaxation, unfinished (16 atoms, 75 k-points, spin-polarised): 6.0 h on 16 vCPUs (AMD EPYC).", "VASP, LAK single point with band energies (16 atoms, 144 k-points, bands at 63 k-points, spin-polarised): 2.7 h on 16 vCPUs (AMD EPYC).", "Together these used 433 vCPU-hours."]}}